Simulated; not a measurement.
{"formula": "MnI2", "space_group": "P-3m1", "property": "the paramagnet's gap, local moments and mass enhancement, from its d electrons' repulsion", "method": {"name": "DFT+DMFT, starting from the crystal as relaxed in r²SCAN+U+rVV10 (U = 1.7 eV on Mn)", "program": "w2dynamics 1.1.5; Quantum ESPRESSO 7.5; TRIQS 4.0.2", "settings": {"double_counting": "following", "kelvin": 600, "anion_u": true}, "run_in": "r²SCAN+DMFT at 600 K", "by_quantity": ["band gap: r²SCAN+DMFT at 600 K, paramagnetic"], "in_general": "Dynamical mean-field theory solves open d shells' density–density repulsion by quantum Monte Carlo, without magnetic order, spin–orbit coupling or correlations between atoms. It starts from DFT, with a fixed U lowering anions' p levels. U is from linear response (±0.5 eV), and J 70% of the atom's. Gaps are mostly within 1 eV of measurement (Fe₂O₃'s is nearly doubled), γ within about threefold. Some Mott insulators stay metallic. Its bands are r²SCAN's, or PBEsol's if that loop fails, lets a d count run away or loses a high spin. In our tests its gaps on r²SCAN's and PBEsol's bands differed by up to about 0.8 eV, either way. On r²SCAN's its γ was lower in 9 of 10 metals, typically by 15%, and so further below measurement in 8. On r²SCAN's bands over a third of the high-spin oxides of Mn, Fe and Co didn't settle, and so got no values. On PBEsol's, the fluoride MnF₂'s gap is 2 to 4 eV too narrow. Quantum ESPRESSO gives the bands and U. TRIQS gives the orbitals and lattice sums, and w2dynamics the Monte Carlo, which TRIQS repeats. Our own scripts run the loop, fit the self-energy, and derive gaps, masses and γ.", "caveats": ["A broad band may give none, though it holds many states. The gap is found from a self-energy that is continued from imaginary frequencies, so gaps that differ by under about 0.4 eV may differ only by noise.", "Hund's coupling, the double counting and the use of a U on anions were chosen here to suit measured gaps, masses and heat capacities, perhaps including this crystal's."]}, "notes": ["DFT+DMFT of the paramagnet at 600 K, by w2dynamics and TRIQS on Quantum ESPRESSO's r²SCAN bands without spin (with a GGA's pseudopotentials). The p levels are lowered by a fixed U, from linear response in other compounds: 3 eV on I. The d shells have U from linear response in PBEsol and J at 70% of the free atom's: 5.6 and 0.76 eV for Mn."], "structure": {"cell": {"a": 4.144, "c": 6.843}, "sites": [["Mn", "1a", 0, 0, 0], ["I", "2d", "1/3", "2/3", 0.2438]], "relaxed_in": "r²SCAN+U+rVV10 (U = 1.7 eV on Mn)", "starting_structure": "a calculated one from the Materials Project"}, "values": {"paramagnet's_state_by_DMFT_(insulator_semimetal_bad_metal_damped_metal_or_Fermi_liquid)": "insulator", "paramagnet's_gap_by_DMFT_in_eV": 3.8, "magnetic_ions'_share_of_the_states_at_the_poorer_edge_of_the_gap_by_DMFT_taken_as_0_if_there_is_no_gap_or_a_wide_band_sets_it_in_%": 43, "mass_enhancement_by_DMFT": null, "electronic_heat_capacity_coefficient_γ_by_DMFT_per_formula_unit_in_mJ/(mol_K²)": null, "paramagnet's_largest_lasting_local_moment_along_one_axis_by_DMFT_in_μB": 4.8, "largest_instantaneous_local_moment_along_one_axis_by_DMFT_in_μB": 4.85}, "notes_on_the_results": {"notes": ["The paramagnet is an insulator, with a gap of 3.8 eV, where the bands have none. In their nearest 0.5 eV, the main bodies of states are 43% Mn d on the filled side and 89% Mn d on the empty one.", "Mn's d shell holds 5.13 electrons with its share of the bonds (5.78 in the bands), and that number fluctuates by ±0.38. Electrons in each orbital, lowest level first (x lies along a, and z at right angles to a and b): t₂g 1.01 × 2; t₂g (dz²) 1.01; eg 1.05 × 2.", "Mn's moment is 4.85 μB at any instant, as a root mean square along one axis, and 4.84 μB of that lasts rather than being screened. Its d states peak at about −4.6, −2.2, +2.2 and +3.1 eV from the middle of the gap. Peaks that lie over 1 eV away are rough, and may merge. A broad band may give none, though it holds many states. The gap is found from a self-energy that is continued from imaginary frequencies, so gaps that differ by under about 0.4 eV may differ only by noise."]}, "run_times": {"this_calculation": ["Quantum ESPRESSO, DFPT@PBEsol linear-response Hubbard U with its ground state (3 atoms, 1 perturbed atom, coarse k- and q-meshes): 27 s on 16 vCPUs (Intel Xeon)."]}}